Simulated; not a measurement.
{"material": "amorphous Sn₁₃Se₈₇", "family": "infrared chalcogenide glasses", "design": {"base": "Se", "second": "Sn", "second_percent": 13, "third": null, "third_percent": 0, "fourth": null, "fourth_percent": 0}, "nominal_atomic_percent": {"Se": 87.0, "Sn": 13.0}, "method": "One cell of this glass, which learned potentials quenched from the melt and DFT then relaxed. One cell's values scatter about the glass's. The melts were cooled under a load, which was chosen to bring six trial glasses near their measured densities. So fast a quench leaves more disorder than a real glass has, and the composition may really crystallise or unmix. VASP then calculated the cells in r²SCAN+rVV10 at one k-point, without spin. A cell counts as relaxed if no force is over 0.15 eV/Å. A learned potential proposes how the ions follow a strain or a field, and directions in which it slides are pinned. That can leave one cell's modulus a fifth too high. The moduli are Voigt's averages, an upper bound. Neighbours are counted within 0.4 Å of the sum of their covalent radii but not across four-membered rings, and their means are over the atoms. The mean bond length averages each kind of bond's median. The formation energy is from the elements' crystals and molecules, whose runs had their own cutoff and k-meshes, with no correction. The electrons' responses are plain r²SCAN's. The spectrum is of independent electrons on a finer mesh, with the empty bands raised by HSE06's shift. Tauc's line is fitted where α is 100,000 to 400,000 per cm. The index is at 1550 nm, from that spectrum alone. The index leaves out the defects' absorption, below the Tauc gap or under 0.25 eV in r²SCAN. A nearly gapless cell's index can be a fifth from the others'.", "check_against_measurements": {"summary": "Against measurements on chalcogenide films and glasses, this method's mean error, and its root-mean-square error in a change, were: density 3% low and 4% (32 cases, and 1 with no value); Young's modulus 14% low and 20% (32 cases); index 7% high and 11% (18 cases); dielectric constant κ 4% high and 24% (8 cases, and 2 with no value); Tauc gap 22% low and 29% (27 cases). Over amorphous materials of all sorts, they were 1% high and 2% for 50 bond lengths, and 1% high and 13% for 53 coordination numbers. Between like materials the Tauc gap did no better than predicting no change. There were too few cases to judge dielectric constant κ. No formation energy or thermal conductivity was compared.", "properties": {"density": {"bar": "met", "least_change_taken_as_resolved": "10%"}, "Young's modulus": {"bar": "missed, with an error in a change of 20%, against a bar of 13% and 44% for predicting no change", "least_change_taken_as_resolved": "22%"}, "refractive index": {"bar": "missed, with an error in a change of 11%, against a bar of 3.5% and 22% for predicting no change", "least_change_taken_as_resolved": "13%"}, "mean bond length": {"bar": "missed, with an error in a change of 2.7% among films, against a bar of 2% and 22% for predicting no change", "least_change_taken_as_resolved": "4%"}, "mean coordination number": {"bar": "missed, with an error in a change of 13% (15% among films), against a bar of 10% and 69% for predicting no change", "least_change_taken_as_resolved": "17%"}}, "failed": {"Tauc gap, between like materials": "an error in a change of 29%, against a bar of 9% and 24% for predicting no change"}}, "atoms_in_the_cell": {"Se": 87, "Sn": 13}, "density_g_per_cm3": 4.535, "youngs_modulus_gpa": 15.124, "mean_coordination": 2.28, "mean_bond_length_angstrom": 2.461, "formation_energy_ev_per_atom": -0.054, "bulk_modulus_gpa": 12.109, "shear_modulus_gpa": 5.854, "failures": [], "structure_from_the_learned_potential": {"cubic_cell_side_angstrom": 14.6, "positions_angstrom": {"Se": [[12.41, 1.649, 9.348], [0.273, 13.165, 6.564], [8.788, 0.375, 8.911], [7.918, 10.389, 9.856], [9.379, 11.076, 13.629], [11.082, 4.643, 1.321], [6.784, 10.243, 11.873], [7.34, 13.134, 2.029], [5.952, 1.506, 3.621], [0.648, 6.083, 5.919], [1.396, 6.916, 11.868], [10.047, 7.687, 0.202], [1.803, 9.71, 6.314], [7.067, 1.504, 0.252], [2.891, 6.602, 6.25], [6.084, 9.619, 1.041], [13.042, 10.865, 1.063], [0.308, 11.734, 9.787], [1.392, 11.161, 13.295], [3.889, 4.424, 6.645], [12.551, 3.11, 2.279], [2.553, 3.086, 5.292], [3.65, 12.627, 7.467], [7.004, 2.768, 7.38], [4.378, 4.225, 14.26], [13.916, 6.728, 1.132], [3.525, 11.434, 14.177], [13.613, 2.416, 7.472], [9.489, 13.454, 10.486], [2.088, 6.974, 9.584], [6.08, 11.287, 5.187], [12.496, 5.907, 8.892], [0.791, 4.706, 12.283], [7.739, 0.152, 13.035], [5.489, 6.546, 8.865], [3.478, 10.314, 7.84], [1.685, 11.485, 3.025], [5.592, 6.763, 11.197], [13.368, 14.489, 5.325], [11.267, 14.323, 6.697], [2.779, 8.113, 0.65], [8.547, 13.575, 3.968], [9.392, 4.126, 10.674], [13.744, 9.849, 8.864], [13.271, 9.448, 4.705], [1.043, 3.012, 8.47], [10.304, 8.709, 6.835], [3.06, 1.419, 12.076], [13.062, 4.598, 12.698], [1.256, 0.809, 2.82], [14.439, 0.03, 1.096], [12.291, 7.768, 6.03], [0.787, 0.969, 12.069], [5.937, 14.2, 11.679], [14.345, 1.707, 14.068], [1.055, 7.857, 2.211], [10.86, 12.036, 6.61], [12.856, 12.885, 3.6], [7.724, 3.699, 14.303], [5.812, 3.421, 11.219], [9.989, 10.032, 3.066], [9.876, 6.846, 12.599], [7.684, 6.901, 8.139], [3.12, 13.934, 9.454], [9.185, 6.372, 3.445], [2.874, 9.853, 4.191], [3.947, 13.666, 0.152], [10.748, 0.04, 0.481], [5.191, 5.605, 3.422], [4.854, 8.975, 11.462], [10.626, 8.654, 11.322], [6.641, 7.54, 0.048], [6.396, 9.047, 5.725], [8.623, 4.584, 4.804], [4.658, 14.416, 4.594], [2.877, 3.028, 1.048], [2.069, 10.871, 10.971], [10.069, 3.606, 14.043], [12.638, 13.075, 12.084], [11.055, 0.166, 11.769], [12.879, 8.678, 12.011], [4.194, 1.02, 8.27], [6.28, 11.856, 8.816], [10.406, 4.529, 6.384], [11.365, 2.053, 4.012], [7.34, 12.426, 6.834], [3.535, 3.452, 10.81]], "Sn": [[8.307, 10.839, 1.346], [4.115, 3.305, 3.282], [12.485, 8.557, 14.574], [3.134, 13.621, 2.641], [0.36, 5.501, 8.403], [8.735, 8.522, 4.756], [11.946, 3.949, 10.448], [4.613, 6.328, 1.062], [6.415, 1.343, 9.637], [11.485, 12.337, 14.259], [13.293, 11.115, 6.665], [8.62, 4.499, 8.232], [10.789, 14.355, 2.984]]}}, "structure_relaxed_by_dft": {"cubic_cell_side_angstrom": 14.551, "positions_angstrom": {"Se": [[12.349, 1.68, 9.298], [0.259, 13.151, 6.595], [8.735, 0.361, 8.901], [7.957, 10.341, 9.846], [9.434, 11.026, 13.563], [11.108, 4.558, 1.327], [6.779, 10.227, 11.84], [7.377, 13.054, 1.949], [5.994, 1.53, 3.554], [0.565, 6.044, 5.863], [1.369, 6.903, 11.714], [9.99, 7.645, 0.321], [1.82, 9.694, 6.204], [7.021, 1.491, 0.227], [2.821, 6.574, 6.17], [6.07, 9.584, 1.069], [13.054, 10.882, 1.109], [0.399, 11.812, 9.603], [1.391, 11.161, 13.198], [3.818, 4.402, 6.627], [12.568, 3.018, 2.29], [2.562, 2.995, 5.254], [3.684, 12.537, 7.464], [6.929, 2.689, 7.358], [4.383, 4.225, 14.197], [13.837, 6.75, 1.191], [3.525, 11.526, 14.08], [13.522, 2.503, 7.408], [9.513, 13.369, 10.447], [2.13, 6.953, 9.451], [6.159, 11.184, 5.121], [12.459, 5.977, 8.958], [0.823, 4.665, 12.139], [7.726, 0.213, 12.919], [5.366, 6.487, 8.89], [3.541, 10.197, 7.713], [1.708, 11.523, 2.952], [5.466, 6.767, 11.228], [13.283, 14.472, 5.331], [11.216, 14.26, 6.75], [2.733, 8.147, 0.657], [8.514, 13.494, 3.936], [9.319, 4.089, 10.693], [13.71, 9.879, 8.84], [13.181, 9.405, 4.696], [1.022, 3.011, 8.447], [10.236, 8.657, 6.843], [3.06, 1.499, 11.978], [13.065, 4.544, 12.652], [1.213, 0.86, 2.827], [14.516, 14.534, 1.006], [12.289, 7.744, 6.102], [0.788, 1.03, 12.027], [5.89, 14.086, 11.634], [14.28, 1.741, 14.031], [1.028, 7.914, 2.261], [10.799, 11.967, 6.573], [12.82, 12.834, 3.647], [7.69, 3.712, 14.352], [5.843, 3.35, 11.189], [9.992, 10.031, 3.13], [9.882, 6.689, 12.678], [7.568, 6.847, 8.159], [3.099, 13.833, 9.465], [9.221, 6.269, 3.463], [2.895, 9.858, 4.081], [3.928, 13.779, 0.113], [10.699, 0.086, 0.482], [5.134, 5.652, 3.409], [4.811, 9.002, 11.404], [10.51, 8.492, 11.338], [6.542, 7.532, 14.515], [6.372, 8.925, 5.679], [8.537, 4.53, 4.859], [4.716, 14.377, 4.534], [2.879, 3.014, 1.035], [2.058, 10.844, 10.893], [10.024, 3.544, 14.021], [12.663, 13.064, 12.042], [11.05, 0.185, 11.73], [12.763, 8.673, 12.04], [4.144, 0.98, 8.253], [6.255, 11.746, 8.801], [10.327, 4.432, 6.435], [11.328, 2.034, 4.035], [7.359, 12.301, 6.828], [3.563, 3.523, 10.705]], "Sn": [[8.341, 10.739, 1.322], [4.128, 3.308, 3.267], [12.392, 8.578, 0.051], [3.142, 13.67, 2.599], [0.337, 5.485, 8.357], [8.724, 8.436, 4.735], [11.878, 3.964, 10.415], [4.536, 6.339, 1.04], [6.346, 1.255, 9.641], [11.499, 12.342, 14.216], [13.238, 11.088, 6.64], [8.498, 4.435, 8.26], [10.746, 14.306, 2.969]]}}, "run_times": ["melt and quench on a learned NEP in LAMMPS, and an anneal on PET-MAD-S 1.6, 6 runs (100 atoms): 993 to 1,337 s each on 4 vCPUs (AMD EPYC, Intel Xeon).", "r²SCAN+rVV10 relaxation in VASP, 6 runs (100 atoms): 305 to 1,516 s each on 16 vCPUs (AMD EPYC, Intel Xeon).", "r²SCAN response to a field in VASP, with no result: 118 s on 16 vCPUs (AMD EPYC).", "r²SCAN+rVV10 elastic constants in VASP, 6 runs (100 atoms): 711 to 1,106 s each on 16 vCPUs (AMD EPYC, Intel Xeon).", "HSE06 levels in VASP, 4 runs (100 atoms): 170 to 297 s each on 16 vCPUs (AMD EPYC, Intel Xeon).", "r²SCAN optical spectrum in VASP, 4 runs (100 atoms): 382 to 785 s each on 16 vCPUs (AMD EPYC).", "r²SCAN response to a field in VASP, 3 runs (100 atoms): 1,708 to 2,607 s each on 16 vCPUs (AMD EPYC).", "r²SCAN+rVV10 force constants in VASP, 3 runs (100 atoms): 370 to 647 s each on 16 vCPUs (AMD EPYC)."]}